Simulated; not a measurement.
{"title": "Bi in place of Ge, by its depth in Ge(111)-2×2 with adatoms", "sort": "surface segregation", "process": "epitaxy on Ge from the vapour, or its doping, pretreatment or contamination", "equation": "Bi (deep) + Ge (shallow) → Bi (shallow) + Ge (deep)", "surface": "Ge(111)-2×2 with adatoms: one adatom over a second-layer atom (the T4 site) and one rest atom in each 2×2 unit, as a model of the clean face's larger reconstruction. It is clean.", "series": [{"series": "surface segregation, as the dopant changes (crystal: Ge; face: (111)-2×2 with adatoms; cover: none)", "what_changes": "the dopant", "here": "Bi"}, {"series": "surface segregation, as the crystal changes (dopant: Bi; face: (111)-2×2 with adatoms; cover: none)", "what_changes": "the crystal", "here": "Ge"}, {"series": "surface segregation, as the face changes (dopant: Bi; crystal: Ge; cover: none)", "what_changes": "the face", "here": "(111)-2×2 with adatoms"}], "method": {"slab": "The slab has 10 atomic layers, and was built at the bulk's r²SCAN+rVV10 lattice constants. Its lowest two layers are held, as is the underside's ending of H. The top's reconstruction and cover were chosen, and weren't tested against others. The dopant was relaxed from the lattice's sites. No other form, such as an interstitial, was searched for. For this record DFT relaxed all but the 36 held atoms of the slab's 135 (BiGe₁₂₂H₁₂), in a periodic cell of 13.86 by 13.86 Å at 60° (1.66 nm²) that is 30 Å high.", "dft": "Plane-wave PAW DFT in our DFT code, with a cutoff of 510 eV (around which the plane waves fade out), a 2×2 mesh of k-points shifted from Γ by 0.5 and 0.5 of a step, Gaussian smearing of 0.02 eV and a dipole correction. Structures were converged on r²SCAN+rVV10's own forces, to 0.03 eV/Å unless a doubt says otherwise, by our optimiser, in which a learned potential only chooses the next point. Each energy is then a single point with a search for lower electronic states, magnetic ones included. The values in HSE06-D3(BJ), rev-vdW-DF2 and RPBE are such single points on r²SCAN+rVV10's structures, and not those methods' own minima or saddles. RPBE has no dispersion term, so can put a state that dispersion binds, as it does a large adsorbed molecule, far too high.", "search": "Each slab was relaxed by DFT from the built lattice, with no search for rebuilt forms, so a lower form may exist.", "warnings": "The optimiser's points go through the program's interface for dynamics, which can warn of a trajectory's energy whenever the search jumps to an unrelated structure. A real change of electronic state at a given structure shows against its single point, and is then listed as a doubt."}, "known_errors": ["This sort of step missed our check against measurements. Against 6 measured segregation enthalpies on Si(001) and Ge(001), r²SCAN+rVV10 was off by 0.29 eV on average (53% of their mean size), and too low in 4. On the same structures the error was 0.30 eV (53%) in HSE06-D3(BJ), 0.26 eV (47%) in rev-vdW-DF2, 0.28 eV (51%) in RPBE. Of 9 differences over 0.3 eV between those cases, r²SCAN+rVV10 had the right sign in 8, and was off by 0.39 eV (72%) on average. The references are all one laboratory's, from growth that may not have reached equilibrium, and no compound was checked.", "On our structures, mostly of non-metals, VASP's single points repeated 133 of r²SCAN+rVV10's barriers to 0.008 eV on average (1% of their mean size), and 159 reaction energies to 0.012 eV (1%). A finer k-mesh moved such values by under 0.01 eV on average (under 1%), and by 0.17 eV at most.", "Segregation energies can depend more on the k-mesh than that average, where the dopant gives a carrier. A dopant can also give its carrier to the surface's own states, and its energy then needn't have levelled off by the deep reference's layer.", "Energies are electronic ones, extrapolated to no smearing, with no zero-point, thermal or entropy terms and no spin–orbit coupling. They hold for this slab and coverage, and the slab's size wasn't varied for this case."], "values": [{"quantity": "segregation energy to an adatom's place", "definition": "The neutral slab's energy with the Bi atom there, less that with it in the sixth atomic layer, so it's negative where the shallower site is favoured. There is one Bi atom to 166 Å² of the face, so neither state is the dilute bulk's. Where a layer has several such sites, the lowest counts.", "eV": {"r²SCAN+rVV10": -1.64, "HSE06-D3(BJ)": -1.48, "rev-vdW-DF2": -1.48, "RPBE": -1.53}, "agreement": "The slab's 3 methods with dispersion agree on the sign, and span 0.16 eV, or 10% of r²SCAN+rVV10's value. RPBE, without dispersion, has the same sign as r²SCAN+rVV10."}, {"quantity": "segregation energy to the top atomic layer (a site that bears an adatom)", "definition": "As for the value before, at this site.", "eV": {"r²SCAN+rVV10": -1.23, "HSE06-D3(BJ)": -1.13, "rev-vdW-DF2": -1.09, "RPBE": -1.08}, "agreement": "The slab's 3 methods with dispersion agree on the sign, and span 0.14 eV, or 11% of r²SCAN+rVV10's value. RPBE, without dispersion, has the same sign as r²SCAN+rVV10."}, {"quantity": "segregation energy to the top atomic layer (a threefold site)", "definition": "As for the value before, at this site.", "eV": {"r²SCAN+rVV10": -1.49, "HSE06-D3(BJ)": -1.38, "rev-vdW-DF2": -1.27, "RPBE": -1.3}, "agreement": "The slab's 3 methods with dispersion agree on the sign, and span 0.22 eV, or 15% of r²SCAN+rVV10's value. RPBE, without dispersion, has the same sign as r²SCAN+rVV10."}, {"quantity": "segregation energy to the second atomic layer", "definition": "As for the value before, at this site.", "eV": {"r²SCAN+rVV10": -0.78, "HSE06-D3(BJ)": -0.72, "rev-vdW-DF2": -0.69, "RPBE": -0.7}, "agreement": "The slab's 3 methods with dispersion agree on the sign, and span 0.09 eV, or 12% of r²SCAN+rVV10's value. RPBE, without dispersion, has the same sign as r²SCAN+rVV10."}, {"quantity": "segregation energy to the third atomic layer", "definition": "As for the value before, at this site.", "eV": {"r²SCAN+rVV10": -0.42, "HSE06-D3(BJ)": -0.4, "rev-vdW-DF2": -0.38, "RPBE": -0.41}, "agreement": "The slab's 3 methods with dispersion agree on the sign, and span 0.04 eV, or 10% of r²SCAN+rVV10's value. RPBE, without dispersion, has the same sign as r²SCAN+rVV10."}], "states": {"about": "All of these are r²SCAN+rVV10's, unless a key names another method. An atom's number is its place in the cell, and a bonded neighbour is any atom within about 1.3 times the sum of the covalent radii, which at a saddle can be a mere contact. Bader's charges are left out where their basins were doubtful, and on a slab with covalent bonds between like atoms, where their signs can mislead. Löwdin's are on another scale, and are too positive by the electrons that their orbitals miss, as their mean shows. Atoms' moments are Hirshfeld's. A slab's gap and edges are those of the whole thin slab at its k-points, surface states and underside included, so they aren't the material's own. Those points omit Γ, so they can overstate even the slab's gap, and serve only to compare states. The dipole is the whole cell's, and is positive where its positive end is on top.", "each": [{"state": "Bi in an adatom's place", "formula": "BiGe₁₂₂H₁₂", "forms_relaxed_by_dft": 1, "bonded_neighbours_Å": {"Bi134": "Ge4 2.89, Ge2 2.89, Ge6 2.89, Ge16 3.01"}, "loewdin_charges_e": {"Bi134": 0.29, "mean of all atoms": 0.03}, "moments_muB": {"cell": 1.0, "Bi134": 0.21, "Ge28": 0.15}, "gap_eV": {"r²SCAN+rVV10": 0.23, "HSE06-D3(BJ)": 0.44}, "band_edges_from_the_vacuum_eV": {"r²SCAN+rVV10": {"highest_filled": -4.67, "lowest_empty": -4.45}, "HSE06-D3(BJ)": {"highest_filled": -4.75, "lowest_empty": -4.31}}, "dipole_e_Å": -0.16, "positions_Å": "Ge2 9.29 0.10 21.27; Ge4 12.59 2.00 21.27; Ge6 9.29 3.91 21.28; Ge16 10.39 2.01 20.14; Bi134 10.39 2.00 23.14"}, {"state": "Bi in the top atomic layer (a site that bears an adatom)", "formula": "BiGe₁₂₂H₁₂", "forms_relaxed_by_dft": 1, "bonded_neighbours_Å": {"Bi6": "Ge17 2.78, Ge20 2.78, Ge16 2.79, Ge134 3.01"}, "loewdin_charges_e": {"Bi6": 0.24, "mean of all atoms": 0.03}, "moments_muB": {"cell": 1.0, "Ge134": 0.16, "Ge2": 0.13, "Ge4": 0.13}, "gap_eV": {"r²SCAN+rVV10": 0.26, "HSE06-D3(BJ)": 0.45}, "band_edges_from_the_vacuum_eV": {"r²SCAN+rVV10": {"highest_filled": -4.61, "lowest_empty": -4.35}, "HSE06-D3(BJ)": {"highest_filled": -4.64, "lowest_empty": -4.18}}, "dipole_e_Å": -0.23, "positions_Å": "Bi6 9.23 4.02 21.80; Ge16 10.40 1.99 20.30; Ge17 6.68 3.87 20.70; Ge20 10.63 6.15 20.70; Ge134 10.61 1.62 22.97"}, {"state": "Bi in the top atomic layer (a threefold site)", "formula": "BiGe₁₂₂H₁₂", "forms_relaxed_by_dft": 1, "bonded_neighbours_Å": {"Bi3": "Ge14 2.71, Ge17 2.71, Ge15 2.71"}, "loewdin_charges_e": {"Bi3": 0.24, "mean of all atoms": 0.03}, "moments_muB": {"cell": 1.0, "Ge135": 0.18, "Ge7": 0.11, "Ge5": 0.11}, "gap_eV": {"r²SCAN+rVV10": 0.21, "HSE06-D3(BJ)": 0.41}, "band_edges_from_the_vacuum_eV": {"r²SCAN+rVV10": {"highest_filled": -4.42, "lowest_empty": -4.2}, "HSE06-D3(BJ)": {"highest_filled": -4.43, "lowest_empty": -4.02}}, "dipole_e_Å": -0.21, "positions_Å": "Bi3 5.77 2.00 22.10; Ge14 6.94 -0.02 20.72; Ge15 3.43 2.03 20.73; Ge17 6.92 4.04 20.73"}, {"state": "Bi in the second atomic layer", "formula": "BiGe₁₂₂H₁₂", "forms_relaxed_by_dft": 2, "bonded_neighbours_Å": {"Bi17": "Ge6 2.74, Ge7 2.74, Ge3 2.75, Ge29 2.76"}, "loewdin_charges_e": {"Bi17": 0.37, "mean of all atoms": 0.03}, "moments_muB": {"cell": 1.0, "Ge135": 0.2, "Ge5": 0.12}, "gap_eV": {"r²SCAN+rVV10": 0.25, "HSE06-D3(BJ)": 0.46}, "band_edges_from_the_vacuum_eV": {"r²SCAN+rVV10": {"highest_filled": -4.54, "lowest_empty": -4.29}, "HSE06-D3(BJ)": {"highest_filled": -4.56, "lowest_empty": -4.1}}, "dipole_e_Å": -0.28, "positions_Å": "Ge3 5.63 1.76 22.15; Ge6 9.51 3.91 21.42; Ge7 5.50 6.22 21.53; Bi17 6.82 3.89 20.90; Ge29 6.93 4.01 18.14"}, {"state": "Bi in the third atomic layer", "formula": "BiGe₁₂₂H₁₂", "forms_relaxed_by_dft": 2, "bonded_neighbours_Å": {"Bi29": "Ge43 2.70, Ge40 2.71, Ge41 2.71, Ge17 2.80"}, "loewdin_charges_e": {"Bi29": 0.35, "mean of all atoms": 0.03}, "moments_muB": {"cell": 1.0, "Ge135": 0.2, "Ge10": 0.11}, "gap_eV": {"r²SCAN+rVV10": 0.24, "HSE06-D3(BJ)": 0.45}, "band_edges_from_the_vacuum_eV": {"r²SCAN+rVV10": {"highest_filled": -4.54, "lowest_empty": -4.3}, "HSE06-D3(BJ)": {"highest_filled": -4.56, "lowest_empty": -4.11}}, "dipole_e_Å": -0.36, "positions_Å": "Ge17 6.80 3.88 21.23; Bi29 6.93 4.01 18.43; Ge40 8.08 1.85 17.26; Ge41 4.49 3.93 17.26; Ge43 8.17 6.17 17.37"}, {"state": "Bi in the sixth atomic layer", "formula": "BiGe₁₂₂H₁₂", "forms_relaxed_by_dft": 2, "bonded_neighbours_Å": {"Bi66": "Ge78 2.69, Ge54 2.70, Ge52 2.70, Ge55 2.70"}, "loewdin_charges_e": {"Bi66": 0.35, "mean of all atoms": 0.03}, "moments_muB": {"cell": 1.0, "Ge134": 0.21}, "gap_eV": {"r²SCAN+rVV10": 0.22, "HSE06-D3(BJ)": 0.44}, "band_edges_from_the_vacuum_eV": {"r²SCAN+rVV10": {"highest_filled": -4.56, "lowest_empty": -4.34}, "HSE06-D3(BJ)": {"highest_filled": -4.58, "lowest_empty": -4.14}}, "dipole_e_Å": -0.58, "positions_Å": "Ge52 7.93 1.80 14.98; Ge54 11.80 4.04 14.98; Ge55 7.97 6.20 15.07; Bi66 9.24 4.00 14.15; Ge78 9.24 4.00 11.46"}]}, "run_times": ["r²SCAN+rVV10 relaxation in our DFT code, with the learned potential PET-MAD choosing the steps, 9 runs (135 atoms): 692 to 2,448 s each on 32 vCPUs (AMD EPYC, Intel Xeon).", "r²SCAN+rVV10 single point in our DFT code, with a search for lower electronic states, 9 runs (135 atoms): 379 to 2,961 s each on 32 vCPUs (AMD EPYC, Intel Xeon).", "rev-vdW-DF2 single point in our DFT code, with a search for lower electronic states, 6 runs (135 atoms): 250 to 3,087 s each on 32 vCPUs (AMD EPYC, Intel Xeon).", "RPBE single point in our DFT code, with a search for lower electronic states, 6 runs (135 atoms): 244 to 621 s each on 32 vCPUs (AMD EPYC, Intel Xeon).", "HSE06-D3(BJ) single point in our DFT code, with a search for lower electronic states, 6 runs (135 atoms): 46 to 52 s each on one H100."]}